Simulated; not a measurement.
{"formula": "Sc3Co8Sn", "space_group": "P3m1", "property": "magnetocrystalline anisotropy and orbital moments", "method": {"name": "r²SCAN with spin–orbit coupling, in the projected form, by second variation, summed by tetrahedra, without the spins' canting", "program": "dft", "known_error": "On 20 ferromagnetic metals in our tests, given their measured structures and orders, it had the measured easy direction for 16 and the anisotropy constant within a factor of two for 10, but another order can reverse its sign. r²SCAN has no unique form for spins that can tilt. On 60 random magnets with small cells, in the DFT code but with smearing, older PAW data and coarser k-meshes, the spin–orbit part in its multicollinear form, which we trust less, differed from the projected form's by a median of 21%, and had the other sign for 6."}, "notes": ["The anisotropy field is 2K/M, the magnetic hardness is √(K/μ₀M²), and the bound on the energy product is for a coercivity as large as that field.", "The anisotropy is for 0 K, and includes the dipolar energy. We haven't tested the orbital moments against measurements.", "An element's sites are numbered as they come in the structure.", "The remaining notes are on the crystal's structure and ground state.", "r²SCAN puts the magnetic metals Cr, Fe and Co too low in energy beside many of their compounds, so one that has been made can seem unstable, most of all where that element is among its competing phases.", "r²SCAN can give a metal moments that are too large, or that the real one lacks, and can choose the wrong order."], "caution": "The crystal's structure or ground state is in some doubt; see the notes after the results.", "structure": {"cell": {"a": 4.851, "c": 8.113}, "sites": [["Sc", "1a", 0, 0, 0], ["Sc", "1a", 0, 0, 0.3778], ["Sc", "1b", "1/3", "2/3", 0.5127], ["Co", "1c", "2/3", "1/3", 0.435], ["Co", "1c", "2/3", "1/3", 0.9442], ["Co", "3d", 0.4983, 0.5017, 0.1924], ["Co", "3d", 0.8346, 0.1654, 0.6883], ["Sn", "1b", "1/3", "2/3", 0.8811]], "relaxed_in": "r²SCAN", "starting_structure": "a calculated one from the Alexandria database"}, "values": {"anisotropy_constant_MJ_per_m3": 0.93, "anisotropy_energy_meV_per_magnetic_atom": 0.12, "easy_axis": "[0.15 −0.15 1]", "hard_axis": "[1 −1 −0.17]", "direction_is_clear_of_the_k_point_error": true, "anisotropy_field_T": 2.9, "magnetic_hardness_parameter": 1.35, "bound_on_the_energy_product_kJ_per_m3": 126, "spin_magnetisation_T": 0.8, "orbital_moments_μB": {"spins along [0.15 −0.15 1]": {"Sc1": -0.014, "Sc2": -0.015, "Sc3": -0.019, "Co1": 0.106, "Co2": 0.109, "Co3": 0.09, "Co4": 0.092, "Sn": -0.004}, "spins along [110]": {"Sc1": -0.017, "Sc2": -0.013, "Sc3": -0.014, "Co1": 0.09, "Co2": 0.09, "Co3": 0.086, "Co4": 0.087, "Sn": -0.004}}}, "ground_state": {"method": "r²SCAN", "program": "dft", "energy_above_hull_meV_per_atom": 27, "magnetic_order": "ferromagnetic"}, "notes_on_the_results": {"notes": ["Spin–orbit coupling is added to the collinear state by second variation. In r²SCAN the spin moments within atomic spheres are Sc1 −0.36, Sc2 −0.40, Sc3 −0.36, Co1 1.70, Co2 1.75, Co3 1.70, Co4 1.83, Sn 0.05 μB. The magnetic atoms are taken to be those of Co1, Co2, Co3 and Co4.", "The easiest direction is [0.15 −0.15 1]. Spins along [110] cost 0.119 meV per magnetic atom more, and along [1 −1 −0.17], the hardest, 0.144. The barrier between the first two is K = 0.93 MJ/m³, to within about 0.03 from the k-points and how they are summed. The order has less symmetry than the crystal, and these directions are for one of its domains.", "In meV per magnetic atom, the energy along [110] less that along [0.15 −0.15 1] is made of +0.118 from spin–orbit coupling in second variation with smearing, +0.003 from removing the smearing and −0.001 from the dipolar fields between the atoms (without a sample's shape). Half the change in each element's spin–orbit energy is Sc +0.001, Co +0.119, Sn −0.003. That splits what two elements cause together equally between them, and would add up to the first part if second order were exact.", "Orbital moments are means over a site's atoms, projected on orthogonalised (Löwdin) atomic orbitals, in second variation, and positive where parallel to the atom's spin.", "The dipolar part is summed over the spin density of the run without spin–orbit coupling. It leaves out each atom's field on itself, taking an atom to be all the points that lie nearest to it.", "In its projected form, r²SCAN sees the spin density only along the direction that is being tested, so a tilt of the spins away from that direction has no exchange field. Symmetry lets the spins cant when they lie along some of these directions. The projected form leaves out the energy of that canting, which can exceed the whole anisotropy, and reverse its sign.", "The finest k-mesh has 6,912 points. The directions' energies are summed on it by tetrahedra, which have no smearing but converge more slowly with the k-mesh. The density, the spin and orbital moments and the elements' shares have a Gaussian smearing of 0.1 eV. The PAW data and the cutoff, of 561 eV, are the defaults of the DFT code.", "The remaining notes are on the crystal's structure and ground state.", "In its magnetic order, a distortion strains the crystal by up to 0.5% and shifts atoms by up to 0.04 Å, which is averaged out in the structure that is given."]}, "run_times": {"this_property": ["r²SCAN single point (12 atoms, 256 k-points, spin-polarised): 63 s on 8 vCPUs (Intel Xeon).", "NumPy and SciPy, dipolar sum over the spin density: 5 s on 8 vCPUs (Intel Xeon).", "r²SCAN single point with force-theorem magnetic anisotropy, continued from the converged state, 2 runs (12 atoms, 256 k-points, spin-polarised): 12 min (2,048-point k-mesh for the non-self-consistent bands) and 32 min (6,912-point k-mesh for the non-self-consistent bands) on 8 vCPUs (Intel Xeon).", "Together these used 6.0 vCPU-hours."]}}